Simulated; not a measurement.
{"series": "Wet etching by HF, with 6 further water molecules: Si–OSiH₃, with F or OSiH₃ on the centre", "what_changes": "the number of OSiH₃ groups on the centre", "about": "These values are gathered from the members' own records, and the series may have further members that aren't given here. A pair of members is compared in the methods that have both. The methods disagree on it if two put it in opposite orders, each by more than any stated margin, and it's otherwise too close to tell if one is within that margin. Signs are counted likewise. A percentage is null where the mean size is within the margin. Agreement between methods doesn't show that they're right.", "quantities": [{"quantity": "the free-energy barrier at 25 °C, in kJ/mol, as the largest rise from the separate reactants, their complex or an intermediate", "methods_and_checks": ["Each cluster is a free molecule, whose name gives the bond that breaks after a dash, or as atoms 1 and 2 of its SMILES, and one step's rate isn't a film's etch rate. The functionals' values are def2-TZVPD single points by PySCF 2.15.1, in SMD water unless another continuum is named, on B3LYP-D4's structures, which a learned potential proposed, and with B3LYP-D4's vibrations. Any CCSD(T) is Psi4 1.11's DLPNO, with MP2's correction to the basis limit and ωB97M-V's solvation. The separate reactants are the cluster alone, and the etchant with its waters, each at 1 mol/L but for water, which is pure. Every method's barrier is along the path whose top is the lowest found by ωB97M-V, though it may start from a minimum beside that path, and every method's highest free energy is on that same path, which needn't be the lowest by the other methods. These calculations missed their check against measurements. ωB97M-V's barriers are 13 kJ/mol (17%) off on average for molecules in water, and order 49 of 53 clearly different pairs rightly, but its differences are about as far off as the measured ones are large. Against films' etch rates it's 27 kJ/mol (30%) off for Si, Ge and their compounds, and 44 (54%) too low for metals' oxides. It orders only 24 of 35 clear pairs of films rightly, and wrongly makes nitride faster than silica in dilute HF, and Ge slower than Si in H₂O₂."], "members": [{"member": "SiF₃–OSiH₃", "note": "Associative. Its record lists a doubt.", "ωB97M-V": 31.9, "PBE0-D3(BJ)": 34.6, "r²SCAN-D4": 26.3, "LC-ωPBE-D3(BJ)": 34.1, "ωB97M-V in C-PCM": 47.8}, {"member": "Si(OSiH₃)F₂–OSiH₃", "note": "Associative.", "ωB97M-V": 41.0, "PBE0-D3(BJ)": 53.0, "r²SCAN-D4": 35.7, "LC-ωPBE-D3(BJ)": 45.8}]}, {"quantity": "the path's highest free energy above the separate reactants at 25 °C, in kJ/mol", "methods_and_checks": ["Each cluster is a free molecule, whose name gives the bond that breaks after a dash, or as atoms 1 and 2 of its SMILES, and one step's rate isn't a film's etch rate. The functionals' values are def2-TZVPD single points by PySCF 2.15.1, in SMD water unless another continuum is named, on B3LYP-D4's structures, which a learned potential proposed, and with B3LYP-D4's vibrations. Any CCSD(T) is Psi4 1.11's DLPNO, with MP2's correction to the basis limit and ωB97M-V's solvation. The separate reactants are the cluster alone, and the etchant with its waters, each at 1 mol/L but for water, which is pure. Every method's barrier is along the path whose top is the lowest found by ωB97M-V, though it may start from a minimum beside that path, and every method's highest free energy is on that same path, which needn't be the lowest by the other methods. These calculations missed their check against measurements. ωB97M-V's barriers are 13 kJ/mol (17%) off on average for molecules in water, and order 49 of 53 clearly different pairs rightly, but its differences are about as far off as the measured ones are large. Against films' etch rates it's 27 kJ/mol (30%) off for Si, Ge and their compounds, and 44 (54%) too low for metals' oxides. It orders only 24 of 35 clear pairs of films rightly, and wrongly makes nitride faster than silica in dilute HF, and Ge slower than Si in H₂O₂."], "members": [{"member": "SiF₃–OSiH₃", "ωB97M-V": 31.9, "PBE0-D3(BJ)": 34.6, "r²SCAN-D4": 26.3, "LC-ωPBE-D3(BJ)": 34.1, "ωB97M-V in C-PCM": 47.8}, {"member": "Si(OSiH₃)F₂–OSiH₃", "ωB97M-V": 41.0, "PBE0-D3(BJ)": 53.0, "r²SCAN-D4": 35.7, "LC-ωPBE-D3(BJ)": 45.8}]}, {"quantity": "the free energy of the whole reaction with the neutral reagent, between separate molecules with no explicit water at 25 °C, in kJ/mol", "methods_and_checks": ["Each cluster is a free molecule, whose name gives the bond that breaks after a dash, or as atoms 1 and 2 of its SMILES, and one step's rate isn't a film's etch rate. The functionals' values are def2-TZVPD single points by PySCF 2.15.1, in SMD water unless another continuum is named, on B3LYP-D4's structures, which a learned potential proposed, and with B3LYP-D4's vibrations. Any CCSD(T) is Psi4 1.11's DLPNO, with MP2's correction to the basis limit and ωB97M-V's solvation. The separate reactants are the cluster alone, and the etchant with its waters, each at 1 mol/L but for water, which is pure.", "Against eight measured equilibria, ωB97M-V's net reactions are 28 kJ/mol (109%) too favourable for the four in which HF replaces a borate's OH, and 6 (47%) off on average for the rest.", "Against the NBS tables (Wagman et al., J. Phys. Chem. Ref. Data 11, Suppl. 2, 1982), ωB97M-V in SMD hydrates a lone HF 14 kJ/mol (43%) too weakly, and a water 4 kJ/mol (16%) too strongly, which by itself makes the side with HF too high."], "members": [{"member": "SiF₃–OSiH₃", "ωB97M-V": -10.3, "PBE0-D3(BJ)": -9.0, "r²SCAN-D4": -14.7, "LC-ωPBE-D3(BJ)": -5.9, "CCSD(T)": -10.4, "ωB97M-V in C-PCM": -7.1}, {"member": "Si(OSiH₃)F₂–OSiH₃", "ωB97M-V": -13.7, "PBE0-D3(BJ)": -11.6, "r²SCAN-D4": -17.3, "LC-ωPBE-D3(BJ)": -9.1, "CCSD(T)": -13.4, "ωB97M-V in C-PCM": -10.6}], "agreement": {"margin": 4.0, "all methods": {"on_each_member's_sign": {"agree": 2, "disagree": 0}, "on_each_pair's_order": {"agree": 0, "disagree": 0, "too_close_to_tell": 1}}, "PBE0-D3(BJ) against ωB97M-V": {"on_each_member's_sign": {"agree": 2, "disagree": 0}, "on_each_pair's_order": {"agree": 0, "disagree": 0, "too_close_to_tell": 1}, "mean_difference": 1.7, "mean_absolute_difference_as_percent_of_the_mean_size": 14.2, "mean_absolute_difference_in_changes_between_members_as_percent_of_their_mean_size": null}, "r²SCAN-D4 against ωB97M-V": {"on_each_member's_sign": {"agree": 2, "disagree": 0}, "on_each_pair's_order": {"agree": 0, "disagree": 0, "too_close_to_tell": 1}, "mean_difference": -4.0, "mean_absolute_difference_as_percent_of_the_mean_size": 33.3, "mean_absolute_difference_in_changes_between_members_as_percent_of_their_mean_size": null}, "LC-ωPBE-D3(BJ) against ωB97M-V": {"on_each_member's_sign": {"agree": 2, "disagree": 0}, "on_each_pair's_order": {"agree": 0, "disagree": 0, "too_close_to_tell": 1}, "mean_difference": 4.5, "mean_absolute_difference_as_percent_of_the_mean_size": 37.5, "mean_absolute_difference_in_changes_between_members_as_percent_of_their_mean_size": null}, "CCSD(T) against ωB97M-V": {"on_each_member's_sign": {"agree": 2, "disagree": 0}, "on_each_pair's_order": {"agree": 0, "disagree": 0, "too_close_to_tell": 1}, "mean_difference": 0.1, "mean_absolute_difference_as_percent_of_the_mean_size": 1.7, "mean_absolute_difference_in_changes_between_members_as_percent_of_their_mean_size": null}, "ωB97M-V in C-PCM against ωB97M-V": {"on_each_member's_sign": {"agree": 2, "disagree": 0}, "on_each_pair's_order": {"agree": 0, "disagree": 0, "too_close_to_tell": 1}, "mean_difference": 3.15, "mean_absolute_difference_as_percent_of_the_mean_size": 26.3, "mean_absolute_difference_in_changes_between_members_as_percent_of_their_mean_size": null}}}]}